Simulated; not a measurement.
{"formula": "Cd2FeI6", "space_group": "C2/m", "property": "magnetic ordering temperature, exchange couplings and magnons", "method": {"name": "r²SCAN+U+rVV10 (U = 2.5 eV on Fe) fit to collinear orders' energies, with a classical Monte Carlo", "program": "The DFT code and UppASD 6.0.2", "known_error": "On oxides and fluorides with a U it was mostly too low, and came within a quarter of the measured ordering temperature for 7 of 9 in our first test but only 1 of 11 in a second, where it gave 0.1 to 2 times the measured one, and it was far too high for a ferromagnetic iodide."}, "notes": ["The couplings are from the energies of collinear orders, with the relaxed crystal held. 10 runs were made, in cells of up to 36 atoms. The k-meshes have 8 to 16 points.", "The Curie–Weiss temperature is much rougher than an ordering temperature, and can have the wrong sign where couplings compete.", "With the same couplings, quantum spins S would have mean-field and Curie–Weiss temperatures (S + 1)/S times as large as these classical ones.", "With a U the couplings and magnons may still be too strong. Classical spins order too low, which can hide that in the temperature.", "The values leave out spin–orbit coupling.", "The remaining notes are on the crystal's structure and ground state.", "In our tests on five chlorides and bromides, the gap in r²SCAN with a U was up to 1.5 eV too narrow.", "With spin–orbit coupling a gap in r²SCAN+U+rVV10 is usually too narrow, so it needn't be nearer the real one than the gap without.", "r²SCAN+U+rVV10 can choose the wrong magnetic order, or give one to a crystal that really has none.", "With a U, an order of the d orbitals can distort a crystal far more than it really does."], "caution": "Some of these results are doubtful; see the notes after them.", "values": {"neel_temperature_K": null}, "structure": {"cell": {"a": 7.279, "b": 12.533, "c": 6.866, "beta": 90.03}, "sites": [["Cd", "4g", 0, 0.3337, 0], ["Fe", "2a", 0, 0, 0], ["I", "4i", 0.3221, 0, 0.7546], ["I", "8j", 0.1609, 0.1604, 0.2454]], "relaxed_in": "r²SCAN+U+rVV10 (U = 2.5 eV on Fe)", "starting_structure": "a calculated one, made by putting other elements into a structure from the Materials Project or the Crystallography Open Database and relaxing it with the learned potential PET-OMat"}, "ground_state": {"method": "r²SCAN+U+rVV10", "program": "dft", "energy_above_hull_meV_per_atom": 4, "magnetic_order": "antiferromagnetic"}, "notes_on_the_results": {"notes": ["The fit is too poor for any of the figures below to be given as a value. Such a misfit comes from couplings of more than two spins, from orbitals that are filled differently in different orders, or from longer couplings than could be fitted.", "They are fitted to E = −Σ J e·e over pairs of unit vectors, so a positive J favours parallel spins. There are 3 couplings, out to 7.3 Å, which take in those of longer bonds. Of the couplings, 2 are too small to tell from none, and taken as none. The fit misses the energies by 0.40 meV per spin, where those energies span 1.5 meV per spin. The spins are Fe 4.0 μB, by the orders' net moments.", "The chief couplings in meV, each with the first atom's number of such neighbours: Fe–Fe −0.41 (2 at 7.28 Å).", "All of one atom's couplings add up to: Fe −0.83 meV.", "Cooled in UppASD, the model ends in a spiral or canted state, 0.83 meV per spin below this order. In that state the Fe–Fe pairs at 7.28 Å that are parallel in this order have a mean cosine of −1.00.", "In a classical Monte Carlo (UppASD) it is disordered even at a twenty-fifth of the 3.2 K of mean field, so no ordering temperature or magnons are given. Its couplings of over a twentieth of the strongest join the spins only into chains. The Curie–Weiss temperature is −3.2 K for these classical spins.", "The remaining notes are on the crystal's structure and ground state.", "The crystal's structure is within 0.1 Å of space group P-31m.", "The crystal's relaxation began in space group P-31m with 9 atoms in the primitive cell, and didn't keep that symmetry.", "The ground state's band edges weren't searched for again with spin–orbit coupling, so its gap with that may be too wide."]}, "run_times": {"this_property": ["r²SCAN+U+rVV10 single point, 10 runs (spin-polarised): from 10 s (18 atoms, 16 k-points) to 3.0 min (36 atoms, 12 k-points) on 16 vCPUs, summing to 16 min.", "UppASD, classical Heisenberg Monte Carlo temperature scan with the model's ground state (2 spins and 2 couplings per cell, supercells of some thousands of spins): 17 s on 16 vCPUs (AMD EPYC).", "Together these used 4.2 vCPU-hours."]}}